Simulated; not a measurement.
{"formula": "Ti3NiC", "space_group": "Cmcm", "property": "relaxed structure and formation energy", "method": {"name": "r²SCAN", "program": "dft", "known_error": "On alloys and other crystals with few anions or none in our tests, it missed measured formation enthalpies by 0.05 eV per atom and volumes by 1.5% on average. Its competing phases and elements may have used any of our builds. Put on one zero, their energies agreed within 0.13 meV per atom in nine of ten, but about one magnetic run in fifty ended in another state."}, "notes": ["A learned potential took the relaxation's first steps, and DFT finished it. No distortion of lower symmetry was looked for, except any that an order of spins or orbitals brings, so the crystal may be unstable against one.", "The hull is built from a list of measured and predicted phases of these elements, in the same method. Most of those were relaxed by a learned potential and then loosely by DFT, which in a few left the potential's cell as it was.", "In our tests the cohesive energies of 22 transition metals missed by 0.4 eV per atom on average, and a compound carries its elements' errors in proportion.", "The states at the Fermi level are averaged over about 0.1 eV.", "A label such as Ti1 counts that element's sites, in the structure's order.", "Our list of phases has no other structure of this formula, so none was compared."], "structure": {"cell": {"a": 3.052, "b": 10.492, "c": 8.217}, "sites": [["Ti", "4c", 0, 0.0616, 0.25], ["Ti", "8f", 0, 0.3703, 0.0608], ["Ni", "4c", 0, 0.7494, 0.25], ["C", "4a", 0, 0, 0]], "relaxed_in": "r²SCAN", "before_relaxation": {"source": "a calculated one from the Alexandria database", "space_group": "Cmcm", "cell": {"a": 3.061, "b": 10.539, "c": 8.254}, "sites": [["Ti", "4c", 0, 0.0602, 0.25], ["Ti", "8f", 0, 0.3704, 0.0597], ["Ni", "4c", 0, 0.7493, 0.25], ["C", "4a", 0, 0, 0]]}}, "values": {"formation_energy_eV_per_atom": -0.603, "energy_above_hull_meV_per_atom": 18, "cohesive_energy_eV_per_atom": 5.87, "band_gap_eV": 0.0, "states_at_fermi_level_per_eV_per_atom": 0.66, "unenhanced_sommerfeld_coefficient_mJ_per_K2_per_mol_of_atoms": 1.57, "density_g_per_cm3": 5.41, "volume_Å3_per_atom": 13.16, "magnetic_order": "none", "dimensions_of_bonding": 3, "is_polar": false, "nearest_neighbours_Å": {"Ti–C": 2.11, "Ti–Ni": 2.49}, "neighbours": {"Ti1": "2 C at 2.15 Å (145° apart), 2 Ni at 2.49 Å and 10 Ti (4 at 2.96, 2 at 3.05 and 4 at 3.06 Å)", "Ti2": "2 C at 2.11 Å (93° apart), 3 Ni (2 at 2.52 and 1 at 2.85 Å) and 10 Ti at 2.90 to 3.11 Å", "Ni": "8 Ti (2 at 2.49, 4 at 2.52 and 2 at 2.85 Å)", "C": "6 Ti (4 at 2.11 and 2 at 2.15 Å) [CTi₆ octahedron]"}, "shortest_distances_of_other_pairs_Å": {"Ni–Ni": 3.05}, "lowest_mixture_of_other_formulas": [{"formula": "Ti4Ni2C", "space_group": "Fd-3m", "share_of_atoms": 0.7, "formation_energy_eV_per_atom": -0.565, "structure_is_from": "Alexandria"}, {"formula": "Ti3C2", "space_group": "Fddd", "share_of_atoms": 0.25, "formation_energy_eV_per_atom": -0.903, "structure_is_from": "Alexandria"}, {"formula": "Ti", "share_of_atoms": 0.05}], "energy_above_that_mixture_meV_per_atom": 18}, "notes_on_the_results": {"notes": ["The formation energy is relative to ω-Ti (lower in r²SCAN than its usual form), ferromagnetic fcc Ni and graphite.", "The relaxed crystal is itself among the listed phases, one from Alexandria.", "No lower state came from starting with parallel or opposed spins."]}, "run_times": {"relaxation_and_ground_state": ["The learned potential PET-OMat, first guess at the structure, which DFT may not use (10 atoms): 11 s on 4 vCPUs (AMD EPYC).", "r²SCAN single point, 7 runs (10 atoms): from 12 s (288 k-points, light settings) to 38 s (288 k-points, spin-polarised, light settings) on 4 vCPUs (AMD EPYC), summing to 2.7 min.", "r²SCAN single point, 4 runs (20 atoms, 144 k-points, spin-polarised, light settings): 16 to 27 s each on 16 vCPUs (AMD EPYC), summing to 80 s.", "r²SCAN relaxation (10 atoms, 288 k-points, 6 steps): 9 s on 16 vCPUs (AMD EPYC).", "r²SCAN single point with band energies (10 atoms, 432 k-points, bands at 283 k-points): 14 s on 16 vCPUs (AMD EPYC).", "Together these used 39 vCPU-minutes."]}}